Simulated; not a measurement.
{"formula": "CdZnSe2", "space_group": "R3m", "property": "Seebeck coefficient against doping and temperature", "of": {"carriers": "holes"}, "method": {"name": "Boltzmann equation at a constant relaxation time, on HSE06's bands with spin–orbit coupling, as our own script fitted them to its levels and r²SCAN's", "program": "The DFT code and BoltzTraP2 26.3.1"}, "notes": ["BoltzTraP2 interpolated the bands from 151 k-points that symmetry leaves distinct, and misses further points near the edges by about 1 meV.", "Each mass is that of one parabolic band with as many holes and the same conductivity or Seebeck coefficient.", "The values without an axis are for grains of all orientations side by side.", "While one sign of carrier conducts, the coefficient depends on how the relaxation time changes with energy, and not on its length. The second set of values has scattering in proportion to the density of states, which in doped crystals missed measurements by more, nearly always falling short, and sometimes had the wrong sign.", "Doping only moves the Fermi level in the static crystal's bands, which is crude at 10²¹ per cm³. Phonon drag and polarons are left out, and whether the crystal can be so doped or so heated isn't calculated.", "The remaining notes are on the crystal's structure and ground state.", "The gap in r²SCAN+rVV10 is typically 20 to 30% too narrow, by our tests."], "caution": "Some of these results are doubtful; see the notes after them.", "structure": {"cell": {"a": 4.135, "c": 20.51}, "sites": [["Cd", "3a", 0, 0, 0], ["Zn", "3a", 0, 0, 0.4974], ["Se", "3a", 0, 0, 0.1282], ["Se", "3a", 0, 0, 0.6161]], "relaxed_in": "r²SCAN+rVV10", "starting_structure": "a calculated one from the Materials Project"}, "values": {"net_doping_per_cm3": [1e+18, 1e+19, 1e+20, 1e+21], "seebeck_coefficient_microvolt_per_K": {"300 K": [421, 236, 115, 42], "600 K": [568, 374, 205, 82], "900 K": [651, 454, 268, 120]}, "seebeck_coefficient_with_scattering_by_density_of_states_microvolt_per_K": {"300 K": [328, 145, 39, 18], "600 K": [454, 261, 104, 37], "900 K": [536, 340, 163, 58]}, "seebeck_coefficient_by_axis_microvolt_per_K": {"a": {"300 K": [415, 231, 110, 42], "600 K": [562, 368, 201, 81], "900 K": [647, 450, 264, 117]}, "c": {"300 K": [465, 279, 140, 43], "600 K": [603, 407, 225, 89], "900 K": [675, 478, 286, 132]}}, "conductivity_over_relaxation_time_1e18_per_ohm_m_s": {"300 K": [0.052, 0.48, 3.6, 29], "600 K": [0.038, 0.37, 3.4, 28], "900 K": [0.033, 0.33, 3.1, 27]}, "conductivity_over_relaxation_time_by_axis_1e18_per_ohm_m_s": {"a": {"300 K": [0.069, 0.64, 4.6, 35], "600 K": [0.049, 0.48, 4.2, 34], "900 K": [0.041, 0.41, 3.9, 32]}, "c": {"300 K": [0.016, 0.16, 1.7, 16], "600 K": [0.017, 0.17, 1.7, 16], "900 K": [0.016, 0.16, 1.6, 15]}}, "undoped_seebeck_coefficient_microvolt_per_K": {"900 K": -648}, "undoped_seebeck_coefficient_with_scattering_by_density_of_states_microvolt_per_K": {"900 K": -894}, "undoped_seebeck_coefficient_by_axis_microvolt_per_K": {"a": {"900 K": -584}, "c": {"900 K": -795}}, "undoped_conductivity_over_relaxation_time_1e18_per_ohm_m_s": {"900 K": 0.00021}, "undoped_conductivity_over_relaxation_time_by_axis_1e18_per_ohm_m_s": {"a": {"900 K": 0.00022}, "c": {"900 K": 0.00019}}, "undoped_carriers_of_each_sign_per_cm3": {"900 K": 930000000000000.0}, "fermi_level_below_the_valence_band_top_eV": {"300 K": [-0.06, 0.01, 0.1, 0.31], "600 K": [-0.2, -0.07, 0.06, 0.3], "900 K": [-0.36, -0.18, 0.01, 0.28]}, "conductivity_mass_in_electron_masses": {"300 K": [0.55, 0.59, 0.78, 0.98], "600 K": [0.74, 0.76, 0.83, 1.0], "900 K": [0.86, 0.86, 0.9, 1.1]}, "seebeck_mass_in_electron_masses": {"300 K": [0.57, 0.61, 0.92, 1.4], "600 K": [0.89, 0.92, 1.1, 1.4], "900 K": [1.1, 1.1, 1.2, 1.5]}, "highest_power_factor_over_relaxation_time_1e10_W_per_m_K2_s": {"300 K": 6.2, "600 K": 20, "900 K": 38}, "doping_at_that_power_factor_per_cm3": {"300 K": 4e+20, "600 K": 6e+20, "900 K": 1e+21}, "seebeck_coefficient_at_that_power_factor_microvolt_per_K": {"300 K": 70, "600 K": 109, "900 K": 120}, "with_a_coefficient_of_at_least_100_microvolt_per_K": {"highest_power_factor_over_relaxation_time_1e10_W_per_m_K2_s": {"300 K": 5.3}, "doping_at_that_power_factor_per_cm3": {"300 K": 2e+20}, "seebeck_coefficient_at_that_power_factor_microvolt_per_K": {"300 K": 101}}, "gap_of_these_bands_eV": 1.59}, "ground_state": {"method": "r²SCAN+rVV10", "program": "dft", "energy_above_hull_meV_per_atom": 27, "magnetic_order": "none"}, "notes_on_the_results": {"notes": ["The bands are r²SCAN's, corrected by a fit to HSE06's own levels at 53 k-points. Near the edges the fit misses a point that is left out of it by about 1 meV, on average.", "The bands have a gap of 1.59 eV, against a gap of 1.11 eV in r²SCAN with spin–orbit coupling.", "Within 0.3 eV of their top, the valence bands have maxima at Γ (one valley) and at Γ (one valley, 0.13 eV lower).", "The undoped values hang on the gap, and the coefficient above all on the assumption that electrons and holes have the same relaxation time. At 900 K they hold only for a perfect crystal, since a real one's defects can outnumber so few carriers. At 900 K the coefficient can be tens of μV/K off, since the sums count no state over 18 kT from the Fermi level. At 300 and 600 K the gap is too wide for the sums to give them.", "The highest power factor is sought among the dopings of 10¹⁷ to 10²¹ per cm³ that give the coefficient the carriers' own sign, and leave the Fermi level within 0.5 eV of the gap. At 900 K it is still rising at one of those limits. At 300 K its coefficient is under 100 μV/K in size, so the carriers' own conduction of heat would leave a poor thermoelectric.", "The remaining notes are on the crystal's structure and ground state.", "Another structure of this formula, one built by analogy in space group I-42d, lies 23 meV per atom below the crystal."], "on_the_method": {"known_error": "In our only tests with gaps over 1 eV in r²SCAN, on three oxides and TiCoSb, whose gaps reach 2.2 eV, it fell short of all 14 measured coefficients, typically by a third."}}, "run_times": {"this_property": ["r²SCAN single point, 2 runs (4 atoms): 5 s (108 k-points) and 7 s (392 k-points) on 4 vCPUs (AMD EPYC).", "r²SCAN single point with band energies, 2 runs (4 atoms, 108 k-points): 4 s (bands at 3 k-points) and 7 s (bands at 68 k-points) on 4 vCPUs (AMD EPYC).", "r²SCAN+SOC single point with band energies, 5 runs (4 atoms, 108 k-points): from 15 s (bands at 18 k-points) to 30 s (bands at 74 k-points) on 4 vCPUs (AMD EPYC), summing to 1.8 min.", "Gaussian-process model of a hybrid's correction to the bands, 3 runs: 2 s each on 4 vCPUs (AMD EPYC), summing to 6 s.", "HSE06+SOC single point with band energies, 2 runs (4 atoms, 64 k-points, light settings): 71 s (bands at 19 k-points) and 77 s (bands at 24 k-points) on 16 vCPUs (AMD EPYC).", "BoltzTraP2, band interpolation and Boltzmann transport (4 atoms, 10 bands, 151 irreducible k-points): 21 s on 4 vCPUs (AMD EPYC).", "BoltzTraP2, band interpolation and search for valleys (4 atoms, 10 bands, 151 irreducible k-points): 19 s on 4 vCPUs (AMD EPYC).", "Together these used 51 vCPU-minutes."]}}